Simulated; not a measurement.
{"formula": "TiP2", "space_group": "P4/nmm", "property": "electric field gradients and quadrupole couplings", "method": {"name": "r²SCAN", "program": "dft", "known_error": "In our tests on 74 crystals, 83 quadrupole couplings of various elements lay typically 10% from the measured ones, and within 25% four times in five, though small ones can be far off."}, "notes": ["The gradients are for atoms at rest. Vzz is the tensor's principal value of largest size. A coupling is the size of eQVzz/h, for the isotope's tabulated quadrupole moment Q (Stone, IAEA, INDC(NDS)-0833, 2021). A site's number counts its element's sites in the structure's order."], "caution": "Some of these results are doubtful; see the notes after them.", "structure": {"origin_choice": 2, "cell": {"a": 3.379, "c": 7.501}, "sites": [["Ti", "2c", 0.25, 0.25, 0.2614], ["P", "2a", 0.75, 0.25, 0], ["P", "2c", 0.25, 0.25, 0.6033]], "relaxed_in": "r²SCAN", "starting_structure": "a calculated one from the Alexandria database"}, "values": {"sites": {"Ti": {"Vzz_1e21_V_per_m2": -1.6, "asymmetry": 0.0, "Vzz_axis": "along c (towards a neighbouring P)", "isotope": "49Ti", "quadrupole_coupling_size_MHz": 9.56, "highest_NQR_line_MHz": 2.05}, "P1": {"Vzz_1e21_V_per_m2": -9.26, "asymmetry": 0.0}, "P2": {"Vzz_1e21_V_per_m2": -0.82, "asymmetry": 0.0}}}, "ground_state": {"method": "r²SCAN", "program": "dft", "energy_above_hull_meV_per_atom": 46, "magnetic_order": "none"}, "notes_on_the_results": {"notes": ["At P1 and P2, a coarser mesh of k-points may change the gradient by up to a quarter, or by 0.04 × 10²¹ V/m² where it is small.", "The remaining notes are on the crystal's structure and ground state.", "The crystal lies 46 meV per atom above another structure of this formula, one from the Materials Project in space group Pnma."]}, "run_times": {"this_property": ["r²SCAN single point with electric field gradients (6 atoms, 4,536 k-points): 15 s on 16 vCPUs (Intel Xeon).", "r²SCAN single point with electric field gradients (6 atoms, 2,028 k-points): 9 s on 4 vCPUs (Intel Xeon).", "Together these used 4.6 vCPU-minutes."]}}